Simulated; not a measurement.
{"material": "amorphous SiO₂/largely crystalline HfO₂ with an oxide layer of 50% Be and 50% Ce", "family": "dipole layers between amorphous silica and largely crystalline hafnia", "design": {"dopant": "Be", "codopant": "Ce", "share": 50}, "added_cations_1e14_per_cm2": {"Be": 3.63, "Ce": 3.63}, "method": "Learned potentials made this structure. NEP89 quenched the two films, and PET-MAD relaxed them, and then, with every mass set to 25 u, melted the middle of the stack at 5000 K, held it at 3200 K for 4.5 ps, cooled it to 1400 K in 9 ps and then to 100 K, and relaxed it. r²SCAN at 500 eV (PAW, Γ point, dipole correction) then relaxed it for up to 12 steps, towards 0.12 eV/Å. Atoms tagged 0 stayed where the potentials put them, and those tagged 2 moved as one body. The undoped stacks' and crystalline oxides' values were calculated beforehand in the DFT code, with the same PAW files. A threshold shift is the vacuum step of a blank, which is the same stack with a layer of HfO₂, less this stack's.", "check_against_measurements": "This method missed its check: for six elements, differences between mean shifts were 0.32 V off, where 0.25 was allowed and predicting no change gives 0.44. That supports a large change's direction, and not its size. The other quantities are unchecked. No measured shift was compared for Be. No measured shift was compared for Ce.", "limits": "There is no silicon channel, gate metal or fixed charge, and the layer was put at the interface by hand. The potentials have no explicit long-range electrostatics. PET-MAD's energies favour large dipoles more than r²SCAN's do, so it probably exaggerates differences between layers. The slab's free faces can set its gap. The melt's height is fixed by an assumed volume for each oxide, which the added thickness mostly repeats.", "note": "This is one small glass. Its step scatters from glass to glass by 0.6 to 1.2 V, depending on the layer, so only the mean of many is a prediction. A state's shares are as the DFT code divides it among the atoms, and another division would give other shares.", "zero_of_the_shifts": "The blank only adds HfO₂ to HfO₂, which should shift nothing, yet its vacuum step lies 0.26 ± 0.05 V from that of the stack with no layer, for an unknown cause. So the zero of these shifts is unsure by about that much, and those from the blank were mostly more negative than the measured ones.", "threshold_shift_of_all_cells_V": {"mean": -0.338, "standard_error": 0.061, "cells": 125, "mean_from_the_stack_with_no_layer": -0.088}, "r2SCAN": {"vacuum_step_hafnia_less_silica_eV": -0.63, "slab_gap_eV": 0.549, "highest_filled_state_shares": {"O": 0.96, "Si": 0.0, "Hf": 0.04, "Ce": 0.0, "Be": 0.0}, "lowest_empty_state_shares": {"O": 0.04, "Si": 0.0, "Hf": 0.0, "Ce": 0.96, "Be": 0.0}, "threshold_shift_V": -0.117, "largest_force_left_eV_per_angstrom": 0.803, "dopants": {"Be": {"effective_coordination_number": 3.62, "oxygen_bond_angstrom": 1.617, "share_of_its_oxygens_on_Si": 0.79, "share_of_its_oxygens_on_Hf": 0.57}, "Ce": {"effective_coordination_number": 4.59, "oxygen_bond_angstrom": 2.197, "share_of_its_oxygens_on_Si": 0.8, "share_of_its_oxygens_on_Hf": 0.3}}, "Si_O_Si_bridges": 35, "oxygens_on_one_Si": 26, "O_O_bonds": 0}, "structure_from_the_learned_potentials": {"cell_angstrom": [10.5, 10.5, 28.0], "elements": "O Si Si O Si Si O O O O O O O O Si Si O Si O O Si O Si O O O O O O O O O Si Si Si Si O Si O O O O O O O O O Si Si Si O O Si O Si Si Si O O Si O Si O O O O O O O O Si O O O O Hf O Hf Hf O O Hf O O Hf O O O O O O O O O Hf O O O O Hf Hf O Hf Hf Hf O O Hf O Hf O O Hf Hf Hf O Hf O Hf Hf O Hf O O O O O O O O O O O O Hf O O Hf O O Hf Hf O O O Ce Be Ce O O Ce O O Ce Be O O Be O O Be O O O", "tags": "00111101010010011110101010000111100000111001111110000100010111100000100121211221211121122222111212121221122221222221121211111112212111122221121211111111111111111111", "positions_angstrom": [[3.792, 8.636, 7.451], [7.759, 6.128, 5.718], [9.726, 1.394, 9.362], [1.471, 10.219, 11.866], [0.124, 8.751, 8.798], [8.258, 0.268, 13.813], [2.529, 9.743, 5.522], [3.926, 5.075, 9.643], [0.84, 8.974, 7.325], [9.606, 7.454, 8.754], [9.82, 1.981, 7.854], [0.315, 0.647, 5.834], [3.089, 8.112, 11.655], [5.934, 2.507, 5.428], [5.158, 8.145, 8.192], [1.064, 3.539, 15.015], [8.7, 3.678, 11.618], [3.195, 0.986, 8.879], [6.4, 9.357, 17.212], [5.305, 6.587, 7.81], [10.285, 9.508, 15.612], [7.894, 6.068, 7.329], [7.284, 8.14, 17.892], [7.062, 10.428, 5.382], [10.086, 10.261, 9.277], [6.581, 5.103, 5.27], [7.075, 1.338, 7.58], [5.059, 8.904, 5.145], [7.426, 7.683, 5.309], [5.251, 8.186, 9.777], [3.807, 1.347, 12.834], [6.205, 0.28, 10.066], [9.938, 4.021, 10.6], [0.003, 4.905, 5.857], [1.467, 10.311, 6.607], [2.9, 5.617, 5.651], [6.392, 8.9, 7.45], [5.436, 4.038, 5.735], [6.283, 4.528, 11.513], [3.052, 7.275, 14.195], [8.339, 1.526, 10.184], [0.161, 3.307, 5.704], [8.515, 2.015, 5.531], [0.6, 5.033, 11.045], [6.528, 2.054, 11.982], [5.102, 6.628, 12.587], [2.914, 2.196, 9.906], [7.237, 3.214, 11.064], [6.118, 1.401, 8.874], [7.073, 1.446, 5.962], [10.377, 5.223, 7.456], [4.625, 1.343, 8.159], [3.629, 8.592, 5.815], [8.97, 4.841, 9.511], [6.535, 8.962, 5.811], [9.963, 1.967, 6.234], [4.356, 5.309, 8.075], [1.051, 0.034, 15.621], [9.2, 5.596, 5.136], [6.474, 5.71, 12.674], [3.161, 10.135, 9.797], [2.27, 9.266, 10.841], [6.309, 2.902, 9.645], [1.372, 5.433, 5.183], [4.016, 4.548, 5.064], [2.956, 5.472, 7.277], [5.168, 4.098, 7.351], [2.117, 0.875, 7.681], [1.237, 5.112, 14.882], [3.246, 7.139, 5.244], [9.157, 5.873, 8.309], [0.597, 2.7, 13.691], [4.224, 7.448, 22.936], [6.905, 4.93, 14.041], [0.726, 10.262, 22.891], [2.483, 4.789, 18.72], [3.983, 0.012, 15.403], [0.726, 3.642, 21.401], [4.226, 8.894, 21.414], [9.375, 5.568, 17.055], [5.978, 5.057, 20.919], [7.22, 3.273, 15.14], [4.374, 3.729, 19.288], [2.488, 10.468, 17.938], [4.225, 3.642, 21.403], [3.89, 6.323, 19.081], [3.237, 8.187, 16.884], [5.978, 10.307, 20.929], [0.725, 5.008, 22.876], [7.723, 10.262, 22.89], [7.728, 5.009, 22.876], [2.476, 5.056, 20.92], [5.889, 4.051, 17.094], [9.188, 10.06, 16.711], [1.425, 1.441, 17.209], [7.723, 2.204, 22.932], [7.1, 10.177, 14.832], [7.723, 7.449, 22.934], [8.142, 7.884, 16.498], [5.974, 6.304, 22.506], [4.346, 9.936, 17.42], [4.223, 2.202, 22.934], [0.726, 8.896, 21.416], [6.668, 2.287, 18.414], [5.586, 5.316, 18.886], [2.476, 2.527, 21.119], [9.476, 7.781, 21.124], [7.725, 8.895, 21.415], [9.474, 10.308, 20.934], [2.44, 8.106, 18.755], [5.974, 7.781, 21.123], [2.475, 10.308, 20.932], [9.474, 6.303, 22.506], [9.474, 1.06, 22.515], [2.475, 6.304, 22.506], [0.622, 8.965, 19.252], [9.516, 3.903, 17.981], [0.725, 2.204, 22.93], [9.475, 10.316, 18.877], [5.975, 1.057, 22.513], [9.626, 9.926, 14.138], [2.265, 6.625, 15.834], [8.237, 1.857, 14.135], [1.559, 6.442, 17.939], [0.634, 4.045, 19.198], [3.212, 4.352, 12.31], [5.469, 2.411, 14.96], [9.474, 2.529, 21.12], [4.229, 10.26, 22.888], [6.601, 6.795, 18.255], [4.226, 5.008, 22.876], [10.439, 1.504, 18.438], [5.02, 1.444, 17.561], [7.818, 0.923, 19.016], [5.182, 0.467, 14.038], [9.476, 5.056, 20.918], [5.973, 2.528, 21.12], [7.724, 3.643, 21.401], [2.476, 7.782, 21.124], [4.223, 8.994, 19.233], [4.147, 3.14, 16.543], [2.475, 1.059, 22.514], [8.089, 8.752, 19.139], [0.725, 7.448, 22.935], [2.457, 2.581, 15.317], [4.308, 2.98, 11.247], [7.645, 9.494, 16.156], [2.519, 5.954, 11.243], [8.04, 2.71, 16.91], [5.025, 9.175, 13.076], [6.357, 8.502, 11.511], [7.738, 10.33, 12.317], [0.087, 2.581, 10.137], [1.764, 0.933, 13.58], [7.275, 0.823, 11.147], [0.184, 3.13, 16.343], [1.24, 8.331, 9.934], [9.434, 6.983, 16.469], [0.158, 7.918, 15.834], [7.531, 6.833, 12.135], [4.036, 7.81, 13.153], [7.655, 3.894, 19.218], [3.368, 5.032, 16.66], [2.618, 2.855, 17.853]]}, "structure_after_r2SCAN": {"cell_angstrom": [10.5, 10.5, 28.0], "elements": "O Si Si O Si Si O O O O O O O O Si Si O Si O O Si O Si O O O O O O O O O Si Si Si Si O Si O O O O O O O O O Si Si Si O O Si O Si Si Si O O Si O Si O O O O O O O O Si O O O O Hf O Hf Hf O O Hf O O Hf O O O O O O O O O Hf O O O O Hf Hf O Hf Hf Hf O O Hf O Hf O O Hf Hf Hf O Hf O Hf Hf O Hf O O O O O O O O O O O O Hf O O Hf O O Hf Hf O O O Ce Be Ce O O Ce O O Ce Be O O Be O O Be O O O", "tags": "00111101010010011110101010000111100000111001111110000100010111100000100121211221211121122222111212121221122221222221121211111112212111122221121211111111111111111111", "positions_angstrom": [[3.792, 8.636, 7.451], [7.759, 6.128, 5.718], [9.735, 1.436, 9.357], [1.64, 10.098, 11.903], [0.098, 8.776, 8.789], [8.414, 0.367, 13.547], [2.529, 9.743, 5.522], [4.002, 5.039, 9.627], [0.84, 8.974, 7.325], [9.583, 7.475, 8.734], [9.82, 1.981, 7.854], [0.315, 0.647, 5.834], [3.184, 7.998, 11.486], [5.934, 2.507, 5.428], [5.158, 8.145, 8.192], [1.167, 3.743, 14.701], [8.68, 3.641, 11.635], [3.192, 0.984, 8.871], [6.511, 9.615, 16.886], [5.305, 6.587, 7.81], [10.409, 9.692, 15.348], [7.894, 6.068, 7.329], [7.343, 8.365, 17.566], [7.062, 10.428, 5.382], [10.024, 10.291, 9.281], [6.581, 5.103, 5.27], [7.075, 1.338, 7.58], [5.059, 8.904, 5.145], [7.426, 7.683, 5.309], [5.3, 8.21, 9.769], [3.862, 1.547, 12.525], [6.314, 0.208, 9.957], [9.925, 4.032, 10.66], [0.003, 4.905, 5.857], [1.467, 10.311, 6.607], [2.9, 5.617, 5.651], [6.392, 8.9, 7.45], [5.436, 4.038, 5.735], [6.354, 4.499, 11.486], [3.16, 7.315, 13.896], [8.329, 1.649, 10.156], [0.161, 3.307, 5.704], [8.515, 2.015, 5.531], [0.52, 5.034, 11.262], [6.535, 1.942, 11.942], [5.396, 6.771, 12.532], [2.847, 2.188, 9.878], [7.256, 3.122, 11.04], [6.107, 1.384, 8.846], [7.073, 1.446, 5.962], [10.377, 5.223, 7.456], [4.625, 1.343, 8.159], [3.629, 8.592, 5.815], [9.011, 4.866, 9.542], [6.535, 8.962, 5.811], [9.963, 1.967, 6.234], [4.356, 5.309, 8.075], [1.15, 0.248, 15.348], [9.2, 5.596, 5.136], [6.684, 5.754, 12.528], [3.211, 10.115, 9.752], [2.352, 9.19, 10.765], [6.284, 2.868, 9.637], [1.372, 5.433, 5.183], [4.016, 4.548, 5.064], [2.956, 5.472, 7.277], [5.168, 4.098, 7.351], [2.117, 0.875, 7.681], [1.334, 5.342, 14.439], [3.246, 7.139, 5.244], [9.157, 5.873, 8.309], [0.696, 2.907, 13.386], [4.333, 7.672, 22.615], [7.172, 5.071, 13.907], [0.836, 10.486, 22.57], [2.62, 4.954, 18.44], [4.106, 0.241, 15.023], [0.835, 3.867, 21.08], [4.336, 9.118, 21.093], [9.48, 5.793, 16.788], [6.087, 5.282, 20.598], [7.401, 3.37, 14.937], [4.506, 3.934, 18.963], [2.612, 10.696, 17.603], [4.334, 3.866, 21.082], [3.999, 6.505, 18.749], [3.311, 8.385, 16.544], [6.087, 10.532, 20.608], [0.834, 5.232, 22.555], [7.833, 10.486, 22.569], [7.837, 5.233, 22.555], [2.585, 5.28, 20.599], [5.993, 4.23, 16.777], [9.284, 10.263, 16.4], [1.528, 1.664, 16.926], [7.832, 2.428, 22.611], [7.194, 10.306, 14.493], [7.832, 7.673, 22.613], [8.23, 8.091, 16.189], [6.084, 6.528, 22.185], [4.449, 10.174, 17.056], [4.333, 2.426, 22.613], [0.835, 9.12, 21.095], [6.727, 2.478, 18.22], [5.743, 5.512, 18.576], [2.586, 2.752, 20.798], [9.585, 8.005, 20.803], [7.835, 9.119, 21.094], [9.584, 10.532, 20.613], [2.57, 8.329, 18.49], [6.084, 8.005, 20.802], [2.584, 10.533, 20.61], [9.584, 6.527, 22.185], [9.583, 1.285, 22.194], [2.584, 6.528, 22.185], [0.743, 9.186, 18.921], [9.601, 4.135, 17.725], [0.835, 2.428, 22.61], [9.568, 10.516, 18.578], [6.084, 1.281, 22.192], [9.761, 10.007, 13.866], [2.377, 6.812, 15.713], [8.442, 1.94, 13.916], [1.668, 6.641, 17.661], [0.76, 4.238, 18.875], [3.328, 4.463, 12.464], [5.628, 2.562, 14.662], [9.584, 2.753, 20.799], [4.339, 10.484, 22.567], [6.537, 7.071, 17.834], [4.336, 5.232, 22.555], [10.534, 1.702, 18.126], [5.128, 1.642, 17.245], [7.914, 1.128, 18.743], [5.321, 0.698, 13.624], [9.586, 5.28, 20.597], [6.083, 2.753, 20.799], [7.833, 3.867, 21.08], [2.585, 8.006, 20.803], [4.342, 9.218, 18.868], [4.3, 3.305, 16.205], [2.585, 1.283, 22.193], [8.181, 8.93, 18.811], [0.835, 7.672, 22.614], [2.551, 2.815, 14.998], [4.249, 3.34, 10.955], [7.741, 9.693, 15.838], [2.096, 6.071, 12.221], [8.161, 2.878, 16.698], [5.132, 9.322, 12.749], [6.613, 8.499, 11.346], [7.976, 10.336, 12.055], [0.097, 2.608, 10.149], [1.924, 1.135, 13.323], [7.311, 0.795, 11.025], [0.306, 3.431, 16.043], [1.196, 8.387, 9.925], [9.52, 7.201, 16.2], [0.283, 8.103, 15.585], [7.765, 6.791, 11.886], [4.253, 7.916, 12.864], [7.723, 4.145, 18.902], [3.432, 5.212, 16.323], [2.763, 3.05, 17.527]]}, "run_times": ["melt and quench of 2 cells with the learned potential PET-MAD, 64 runs (164 atoms): 2,115 to 5,025 s each on 4 vCPUs (AMD EPYC, Intel Xeon).", "r²SCAN relaxation, 128 runs (164 atoms): 393 to 2,494 s each on 16 vCPUs (AMD EPYC, Intel Xeon).", "HSE06 single point, 4 runs (164 atoms): 397 to 763 s each on 16 vCPUs (AMD EPYC)."]}